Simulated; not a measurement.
{"formula": "Li2TeO3", "space_group": "C2/c", "property": "dielectric response", "method": {"name": "r²SCAN perturbation theory for the field, and r²SCAN+rVV10 finite displacements for the vibrations, at 0 K", "program": "dft", "known_error": "In our tests against measurements, in r²SCAN, electronic permittivities of main-group and closed-shell compounds were typically 4% too high (65 crystals), and static ones under 20 were 4% off (85, mostly measured at room temperature)."}, "notes": ["The indices and the reflectance, at normal incidence, hold well below the gap and above the vibrations, and the polarisability is by Clausius and Mossotti's relation. A single permittivity is a mean over directions, and the single index and the reflectance follow from the mean electronic permittivity. The principal indices are listed lowest first, and the birefringence is their spread.", "Tensors have x along a and y in the plane of a and b, and a Born tensor is that of the atom at its site's listed position, with a row for each direction of the field. An element's sites are numbered in the structure's order.", "The listed frequencies are harmonic, at Γ and transverse, with each degenerate set given once. Stability away from Γ wasn't calculated.", "The values leave out spin–orbit coupling.", "The remaining notes are on the crystal's structure and ground state.", "The gap in r²SCAN+rVV10 is typically 20 to 30% too narrow, by our tests."], "structure": {"cell": {"a": 4.993, "b": 9.501, "c": 13.363, "beta": 95.75}, "sites": [["Li", "8f", 0.2081, 0.2536, 0.3196], ["Li", "8f", 0.2087, 0.0616, 0.8168], ["Te", "8f", 0.2428, 0.4032, 0.9137], ["O", "8f", 0.1321, 0.4054, 0.6076], ["O", "8f", 0.1789, 0.053, 0.6687], ["O", "8f", 0.1824, 0.2449, 0.1712]], "relaxed_in": "r²SCAN+rVV10", "starting_structure": "a calculated one from the Materials Project"}, "values": {"static_permittivity": 5.91, "electronic_permittivity": 3.16, "ionic_permittivity": 2.75, "refractive_index": 1.78, "principal_refractive_indices": [1.707, 1.794, 1.83], "birefringence": 0.122, "reflectance_below_the_gap": 0.078, "electronic_polarisability_Å3_per_formula_unit": 7.88, "static_permittivity_tensor": [[6.46, 0, -0.74], [0, 5.61, 0], [-0.74, 0, 5.67]], "electronic_permittivity_tensor": [[3.29, 0, -0.15], [0, 3.22, 0], [-0.15, 0, 2.98]], "born_charges_e": [{"site": "Li1", "mean": 1.1, "tensor": [[1.08, -0.17, 0.01], [0.14, 1.16, 0.09], [-0.01, 0.04, 1.07]]}, {"site": "Li2", "mean": 1.1, "tensor": [[1.05, -0.18, 0.01], [0.16, 1.11, 0.11], [-0.03, 0.05, 1.15]]}, {"site": "Te", "mean": 2.75, "tensor": [[3.19, -0.07, -0.31], [-0.18, 2.8, 0.12], [-0.42, 0.14, 2.25]]}, {"site": "O1", "mean": -1.63, "tensor": [[-2.62, -0.13, -0.4], [-0.13, -1.09, 0.15], [0.2, 0.15, -1.19]]}, {"site": "O2", "mean": -1.64, "tensor": [[-1.38, 0.42, 0.32], [0.17, -1.95, -0.81], [0.08, -0.4, -1.6]]}, {"site": "O3", "mean": -1.68, "tensor": [[-1.32, 0.36, 0.36], [0.21, -2.03, -0.78], [0.18, -0.41, -1.69]]}], "infrared_active_frequencies_cm-1": [76, 81, 126, 147, 180, 193, 212, 285, 302, 307, 313, 321, 354, 360, 365, 371, 377, 407, 416, 423, 428, 461, 466, 510, 518, 533, 563, 700, 706, 716, 721, 760, 801], "permittivity_that_each_adds": [0.0, 0.0, 0.0, 0.01, 0.1, 0.04, 0.36, 0.03, 0.14, 0.0, 0.0, 0.03, 0.0, 0.0, 0.03, 0.0, 0.01, 0.0, 0.51, 0.01, 0.38, 0.02, 0.2, 0.13, 0.14, 0.0, 0.0, 0.26, 0.01, 0.25, 0.0, 0.09, 0.0], "other_optical_frequencies_cm-1": [45, 46, 48, 90, 93, 127, 144, 175, 184, 212, 288, 309, 310, 314, 320, 354, 360, 367, 371, 374, 405, 416, 423, 460, 464, 466, 518, 532, 554, 562, 707, 707, 717, 723, 796, 802], "highest_polar_longitudinal_frequency_cm-1": 817}, "ground_state": {"method": "r²SCAN+rVV10", "program": "dft", "energy_above_hull_meV_per_atom": 0, "magnetic_order": "none"}, "notes_on_the_results": {"notes": ["Light that passes straight through the layers has indices of 1.794 and 1.811, which differ by 0.016.", "For a field straight across the layers the static permittivity is 5.67. Of the 2.75 that the ions add to the mean permittivity, 0.51 comes from the vibration at 416 cm⁻¹ (kinetic energy 68% Li and 31% O), 0.38 from that at 428 cm⁻¹ (87% Li and 10% O) and 0.36 from that at 212 cm⁻¹ (85% O and 11% Te). The polar vibrations' mean frequency, weighted by what each adds and taken over inverse squares, is 345 cm⁻¹.", "The lowest optical vibration's kinetic energy is 65% Te and 27% O, and the highest one's 86% O.", "The structure's symmetry forbids piezoelectricity."]}, "run_times": {"this_property": ["r²SCAN+rVV10 finite-difference Γ-point phonons with their ground state (24 atoms, 30 k-points): 3.7 min on 16 vCPUs (Intel Xeon).", "r²SCAN DFPT permittivity and Born charges with their ground state (24 atoms, 30 k-points, further k-points of its own for the field's response): 15 s on 16 vCPUs (AMD EPYC).", "Together these used 63 vCPU-minutes."]}}